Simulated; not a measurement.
{"formula": "Rb3Y2InS6", "space_group": "C2/m", "property": "electric field gradients and quadrupole couplings", "method": {"name": "r²SCAN+rVV10", "program": "dft", "known_error": "In our tests on 74 crystals, 83 quadrupole couplings of various elements lay typically 10% from the measured ones, and within 25% four times in five, though small ones can be far off."}, "notes": ["The gradients are for atoms at rest. Vzz is the tensor's principal value of largest size. A coupling is the size of eQVzz/h, for the isotope's tabulated quadrupole moment Q (Stone, IAEA, INDC(NDS)-0833, 2021). A site's number counts its element's sites in the structure's order.", "Spin–orbit coupling is left out, which can move the gradients at and beside In. In our tests it moved some heavy elements' by next to nothing, and Bi's in Bi₂Se₃ by over half.", "The remaining notes are on the crystal's structure and ground state.", "The gap in r²SCAN+rVV10 is typically 20 to 30% too narrow, by our tests."], "structure": {"cell": {"a": 6.93, "b": 12.002, "c": 7.958, "beta": 106.9}, "sites": [["Rb", "2a", 0, 0, 0], ["Rb", "4g", 0, 0.3318, 0], ["Y", "4h", 0, 0.1665, 0.5], ["In", "2d", 0, 0.5, 0.5], ["S", "4i", 0.2388, 0, 0.6931], ["S", "8j", 0.2268, 0.3373, 0.6922]], "relaxed_in": "r²SCAN+rVV10", "starting_structure": "a calculated one from the Alexandria database"}, "values": {"sites": {"Rb1": {"Vzz_1e21_V_per_m2": -7.57, "asymmetry": 0.08, "isotope": "87Rb", "quadrupole_coupling_size_MHz": 24.4, "highest_NQR_line_MHz": 12.2}, "Rb2": {"Vzz_1e21_V_per_m2": -7.45, "asymmetry": 0.02, "isotope": "87Rb", "quadrupole_coupling_size_MHz": 24.1, "highest_NQR_line_MHz": 12.0}, "Y": {"Vzz_1e21_V_per_m2": 2.53, "asymmetry": 0.01}, "In": {"Vzz_1e21_V_per_m2": 0.65, "asymmetry": 0.33, "Vzz_axis": "at 62° to its shortest bond (to S)", "isotope": "115In", "quadrupole_coupling_size_MHz": 12.2, "highest_NQR_line_MHz": 2.02}, "S1": {"Vzz_1e21_V_per_m2": 5.16, "asymmetry": 0.05, "isotope": "33S", "quadrupole_coupling_size_MHz": 8.66, "highest_NQR_line_MHz": 4.33}, "S2": {"Vzz_1e21_V_per_m2": 5.23, "asymmetry": 0.06, "isotope": "33S", "quadrupole_coupling_size_MHz": 8.77, "highest_NQR_line_MHz": 4.39}}}, "ground_state": {"method": "r²SCAN+rVV10", "program": "dft", "energy_above_hull_meV_per_atom": 42, "magnetic_order": "none"}, "notes_on_the_results": {"notes": ["By Löwdin's projections, In's p orbital along the axis of Vzz holds 0.53 electrons, and the two across it 0.52 each on average. These counts move charge from anions to cations, so they compare only between sites with like neighbours, and to about 0.03 electron. In our tests an imbalance of under 0.2 electron followed the gradient poorly."]}, "run_times": {"this_property": ["r²SCAN+rVV10 single point with electric field gradients (12 atoms, 135 k-points): 10 s on 16 vCPUs (Intel Xeon).", "r²SCAN+rVV10 single point (12 atoms, 135 k-points): 13 s on 16 vCPUs (Intel Xeon).", "Together these used 6.1 vCPU-minutes."]}}